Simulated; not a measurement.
{"formula": "KErTe4", "space_group": "P4/nbm", "property": "refractive index and optical absorption", "method": {"name": "r²SCAN+rVV10 by independent particles, moved to HSE06's gap, without excitons, local fields, phonons or spin–orbit coupling", "program": "our DFT code", "known_error": "We have no test with 4f electrons held in the core, and in our tests on 54 other crystals with direct gaps over 1.2 eV, it missed the refractive index measured below the gap by 3% on average."}, "notes": ["Local fields, which are strong in a molecule or a molecular ion, would lower the index most along its bonds, and can halve the birefringence. If p, d or f levels of Te form a band edge, spin–orbit coupling mixes them, which can brighten a weak or forbidden transition, though not one that parity forbids. The 4f electrons of Er are held in the core, so every transition from or to them is missing, and the real crystal can absorb light below these onsets.", "The onsets share the error of HSE06's gap. In our tests on six semiconductors with 4f electrons in the core, HSE06's gap was narrower than the measured one, mostly an edge of absorption, by 0.35 eV on average and by up to 0.6.", "The remaining notes are on the crystal's structure and ground state.", "Er is calculated as trivalent, with its 4f electrons held in the core, so their moment and levels are left out. Its PAW file is pslibrary's, regenerated with an added f projector that was set by agreement with VASP.", "Without spin–orbit coupling, a narrow gap in r²SCAN+rVV10 of a compound of Sb, Te, Hg or Tl can be too wide as well as too narrow.", "The ground state's values with spin–orbit coupling are our DFT code's without it, plus the changes that VASP finds in r²SCAN, since our DFT code can't add it with our PAW files that hold 4f electrons in the core."], "caution": "Some of these results are doubtful; see the notes after them.", "structure": {"origin_choice": 2, "cell": {"a": 6.79, "c": 8.595}, "sites": [["K", "2a", 0.25, 0.25, 0], ["Er", "2b", 0.25, 0.25, 0.5], ["Te", "8m", 0.1041, 0.8959, 0.2895]], "relaxed_in": "r²SCAN+rVV10", "starting_structure": "a calculated one, made by putting other elements into a structure from the Materials Project or the Crystallography Open Database and relaxing it with the learned potential PET-OMat"}, "values": {"refractive_index_at_long_wavelengths": 3.1, "electronic_permittivity": 9.63, "refractive_index_at_589_nm": 4.38, "refractive_index_at_589_nm_by_polarisation": {"across c": 5.05, "along c": 2.59}, "birefringence_at_long_wavelengths": 0.981, "birefringence_at_589_nm": 2.464, "abbe_number": null, "onset_of_direct_absorption_at_1_per_μm_eV": 1.87, "onset_above_band_gap_eV": 1.26, "onset_of_direct_absorption_at_10_per_μm_eV": 1.95, "direct_absorption_at_589_nm_per_μm": 15, "efficiency_of_an_ideal_solar_cell_0.5_μm_thick_by_direct_absorption_percent": 5.2}, "ground_state": {"method": "r²SCAN+rVV10", "program": "our DFT code", "energy_above_hull_meV_per_atom": 10, "magnetic_order_without_4f_moments": "none"}, "notes_on_the_results": {"notes": ["Every transition is moved up by 0.36 eV, which makes the least direct gap 1.62 eV, as in HSE06. The band gap in HSE06 is 0.61 eV, and without phonons nothing is absorbed between the two.", "The transition across r²SCAN+rVV10's least direct gap, at Γ, is forbidden or nearly so: its Kane energy 2|p|²/m is under 0.01 eV. The first transition at that point whose mean Kane energy is 1 eV or more lies 0.53 eV higher.", "The polarisations' onsets lie close together: their spread, from where one reaches 1 per μm to where all do, is 0.04 eV.", "Up to 9 eV, the mean ε₂, smoothed by 0.1 eV, has peaks of 13 at 3.1 eV, 9.8 at 4.0 eV and 8.8 at 5.5 eV.", "Light of 589 nm lies above the direct gap, so the index there is the real part of a complex one, which we haven't tested and which can change fast with the wavelength. The mean index doesn't rise from 656 nm to 486, where it is 4.13 and 3.39, so it has no Abbe number.", "Sunlight (AM1.5G) offers 61.7 mA/cm² above the band gap of 0.61 eV, of which a film 500 nm thick on a mirror, with no reflection at its front, absorbs 18.2 by direct transitions. With only the radiative loss of a perfect absorber with that gap, a film's efficiency would be 5.2%. With so indirect a gap a real film also absorbs with a phonon's help, as silicon does, and could be far more efficient.", "Spin–orbit coupling, which is left out, narrows the least direct gap by an estimated 0.07 eV, and may move the onsets by as much."]}, "run_times": {"this_property": ["Our DFT code, HSE06 single point with band energies (12 atoms, 54 k-points, bands at 7 k-points): 14 min on 16 vCPUs (Intel Xeon).", "Our DFT code, r²SCAN+rVV10 single point with independent-particle optics (12 atoms, 96 k-points, 48-point k-mesh for the optics, 163 bands, k·p interpolation between the k-points): 2.8 min on 4 vCPUs (Intel Xeon).", "Our DFT code, r²SCAN+rVV10 single point with independent-particle optics (12 atoms, 96 k-points, 1 k-point for the optics, 30 empty bands): 72 s on 4 vCPUs (Intel Xeon).", "Together these used 4.0 vCPU-hours."]}}